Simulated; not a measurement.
{"formula": "PH4I", "space_group": "P4/nmm", "property": "refractive index and optical absorption", "method": {"name": "r²SCAN+rVV10 by independent particles, moved to HSE06's gap, without excitons, local fields, phonons or spin–orbit coupling", "program": "dft", "known_error": "In our tests on three crystals of molecules or rare-gas atoms the refractive index was 6 to 9% too high, partly because their relaxed cells are denser than the measured ones."}, "notes": ["If p, d or f levels of I form a band edge, spin–orbit coupling mixes them, which can shrink the spread between polarisations.", "The onsets rest on HSE06's gap, which is too narrow in such crystals, and leave out excitons, which lower a real edge and so take back much of that error, or reverse it. In our two tests, that gap lay 0.3 and 0.4 eV above the measured edge of absorption.", "The remaining notes are on the crystal's structure and ground state.", "In a crystal of molecules, the gap in r²SCAN+rVV10 was typically 35 to 45% narrower than by G₀W₀ in our tests.", "With spin–orbit coupling a gap in r²SCAN+rVV10 is usually too narrow, so it needn't be nearer the real one than the gap without."], "caution": "Some of these results are doubtful; see the notes after them.", "structure": {"origin_choice": 2, "cell": {"a": 6.248, "c": 4.628}, "sites": [["P", "2a", 0.75, 0.25, 0], ["H", "8i", 0.25, 0.5674, 0.178], ["I", "2c", 0.25, 0.25, 0.6089]], "relaxed_in": "r²SCAN+rVV10", "starting_structure": "a calculated one from the Materials Project"}, "values": {"refractive_index_at_long_wavelengths": 2.03, "electronic_permittivity": 4.14, "refractive_index_at_589_nm": 2.11, "refractive_index_at_589_nm_by_polarisation": {"across c": 2.1, "along c": 2.13}, "birefringence_at_long_wavelengths": 0.034, "birefringence_at_589_nm": 0.038, "abbe_number": 20, "onset_of_direct_absorption_at_1_per_μm_eV": 4.91, "onset_above_band_gap_eV": 0.09, "onset_of_direct_absorption_at_10_per_μm_eV": 5.13, "direct_absorption_at_589_nm_per_μm": 0, "efficiency_of_an_ideal_solar_cell_0.5_μm_thick_by_direct_absorption_percent": 0.0}, "ground_state": {"method": "r²SCAN+rVV10", "program": "dft", "energy_above_hull_meV_per_atom": 0, "magnetic_order": "none"}, "notes_on_the_results": {"notes": ["Every transition is moved up by 0.59 eV, which makes the least direct gap 4.91 eV, as in HSE06. The band gap in HSE06 is 4.82 eV, and without phonons nothing is absorbed between the two.", "The transition across r²SCAN+rVV10's least direct gap, at A, is allowed: its Kane energy 2|p|²/m is 3.97 eV, as a mean over polarisations (6.0 across c and 0.00 along c). Several states lie at each end, and the Kane energy is summed over those at one end.", "Some polarisation reaches 1 per μm at 4.91 eV, and at 5.02 eV all of them do, a spread of 0.12 eV. By axis, it is first reached at 4.91 eV across c and 5.02 eV along c.", "Up to 12 eV, the mean ε₂, smoothed by 0.1 eV, has a peak of 12 at 5.9 eV.", "Spin–orbit coupling, which is left out, narrows the least direct gap by 0.29 eV, and may move the onsets by as much."]}, "run_times": {"this_property": ["HSE06 single point with band energies (12 atoms, 36 k-points, bands at 7 k-points): 9 s on 16 vCPUs (AMD EPYC).", "r²SCAN+rVV10 single point with independent-particle optics (12 atoms, 96 k-points, 48-point k-mesh for the optics, 65 bands, k·p interpolation between the k-points): 27 s on 4 vCPUs (AMD EPYC).", "r²SCAN+rVV10 single point with independent-particle optics (12 atoms, 96 k-points, 1 k-point for the optics, 22 empty bands): 12 s on 4 vCPUs (AMD EPYC).", "Together these used 5.0 vCPU-minutes."]}}